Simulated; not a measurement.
{"formula": "Ta2CS2", "space_group": "P-3m1", "property": "phonon-limited electrical resistivity", "method": {"name": "Harmonic phonons and their coupling to the electrons by linear response in PBEsol, with spin–orbit coupling, and then the Boltzmann equation, whose result our own script scales to the converged plasma energy", "program": "dft", "known_error": "In our tests on 16 heavy metals it gave 0.6 to 1.3 times the measured resistivities, and typically 0.85 times."}, "notes": ["The mesh of phonons stands for a supercell 16 Å wide. The electrons' smearing of 0.4 eV, with which the phonons were calculated, can hide a weak charge-density wave. For the sums over the Fermi surface, the phonons and their coupling were interpolated onto a much denser mesh.", "The resistivity that is given without an axis is the inverse of the conductivity's mean over directions, the mean free path is a mean too, and the plasma energy a root mean square.", "In our tests on 19 superconductors, which were without spin–orbit coupling, λ in PBEsol missed the value inferred from experiment by a factor of 1.4 on average.", "It's in PBEsol since the DFT code's linear response in r²SCAN doesn't take spin–orbit coupling."], "caution": "Some of these results are doubtful; see the notes after them.", "values": {"resistivity_300K_microohm_cm": 46, "resistivity_by_axis_300K_microohm_cm": {"a": 32, "c": 570}, "resistivity_rise_300K_percent_per_K": 0.38, "resistivity_77K_microohm_cm": 7.4, "resistivity_of_8nm_wire_along_best_of_three_axes_300K_microohm_cm": 44, "current_weighted_mean_free_path_300K_nm": 4.8, "drude_lifetime_300K_fs": 6.9, "electronic_thermal_conductivity_by_wiedemann_franz_300K_W_per_m_K": 16, "plasma_energy_eV": 3.9, "plasma_energy_by_axis_eV": {"a": 4.7, "c": 0.94}, "root_mean_square_fermi_speed_1e6_m_per_s": 0.63, "states_of_both_spins_at_fermi_level_per_eV_per_atom": 0.23, "electron_phonon_coupling_lambda": 0.49, "transport_electron_phonon_coupling": 0.67, "phonon_energy_below_which_half_of_the_transport_coupling_lies_meV": 14, "phonon_energy_below_which_half_of_the_resistivity_at_77K_lies_meV": 13}, "structure": {"cell": {"a": 3.275, "c": 8.623}, "sites": [["Ta", "2d", "1/3", "2/3", 0.1369], ["C", "1a", 0, 0, 0], ["S", "2d", "1/3", "2/3", 0.6769]], "relaxed_in": "r²SCAN+rVV10", "starting_structure": "a calculated one from the Materials Project"}, "ground_state": {"method": "r²SCAN+rVV10", "program": "dft", "energy_above_hull_meV_per_atom": 14, "magnetic_order": "none"}, "notes_on_the_results": {"notes": ["A separate calculation in r²SCAN, without spin–orbit coupling, found an imaginary harmonic phonon, of 5.8i meV. So the crystal may distort, or its softest phonons may depend much on the method or the meshes, and these values may be well off.", "The values aren't for the structure given, but for the one to which it relaxes again in PBEsol without dispersion forces or spin–orbit coupling, where its volume is 0.9% smaller.", "In μΩ cm, the resistivity is 1207 times the transport coupling, λ_tr, over the square of the plasma energy in eV, times 0.91 for how fully 300 K excites the phonons, and times 0.95 for the rest: the current favours the states that scatter least, and the bands change within kT of the Fermi level. The rise with temperature and the value at 77 K are by Ziman's formula, which at 77 K lay 10 to 80% above the full Boltzmann equation in our tests.", "The wire is a square one along a, the best of three directions at right angles, whose walls scatter every electron diffusely. Wires in other directions may differ: in our two tests on cubic metals, they gave up to 7% more in NiAl, and about twice as much in ReO₃.", "The mean free path isn't scaled to the converged plasma energy, and its convergence with the mesh for the Fermi surface wasn't checked. With an eighth of the points on the mesh for the Fermi surface, the resistivity comes out 5% lower, and changes by up to 6% along single directions, and the wire's differs by 12%. The density of states on the mesh for the Fermi surface is 3% above the converged one, so λ is probably about as much too high. The figure that is given for the states at the Fermi level is the converged one, and not the mesh's. There were 2 runs, in which the phonons' mesh, the k-points and the Fermi surface's mesh stood for supercells of the following widths. At 14, 28 and 85 Å, some phonons came out imaginary between the calculated wavevectors. The run at 16, 32 and 97 Å gave this result. Since another run had very soft or imaginary phonons, the crystal may be nearly unstable, and the result is rougher than usual. At q = (0.5, 0, 0.5) in the reciprocal axes of the cell that is given, where a distortion would double the primitive cell, the phonons are merely interpolated, so an instability there could be missed.", "The remaining notes are on the crystal's structure and ground state.", "The crystal lies 14 meV per atom above another structure of this formula, one from our own calculations in space group P3m1."]}, "run_times": {"this_property": ["PBEsol single point (5 atoms, 144 k-points): 5 s on 4 vCPUs (AMD EPYC).", "PBEsol relaxation, 2 runs (5 atoms): 12 s (605 k-points, 7 steps) and 21 s (1,125 k-points, 8 steps) on 4 vCPUs (AMD EPYC).", "PBEsol+SOC DFPT electron–phonon coupling with its ground state, Boltzmann resistivity and Eliashberg equations, stopped early after an imaginary phonon (5 atoms, 288 k-points, 36-point q-mesh): 60 min on 60 vCPUs (Intel Xeon).", "PBEsol+SOC DFPT electron–phonon coupling with its ground state, Boltzmann resistivity and Eliashberg equations (5 atoms, 400 k-points, 50-point q-mesh, 10,800-point fine k- and q-mesh): 1.9 h on 60 vCPUs (Intel Xeon).", "Together these used 173 vCPU-hours."]}}